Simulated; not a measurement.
{"formula": "SnB2O3F2", "space_group": "P31m", "property": "point defect", "of": {"defect": "interstitial H"}, "method": {"name": "HSE06 supercell at one k-point, with the atoms held where r²SCAN+rVV10 left them after a search in PBEsol, and corrected for its size", "program": "VASP 6.6.1, with our DFT code for the band gap and the permittivities, and pydefect 0.10.1 for the correction", "known_error": "Hydrogen's levels were 0.09 eV from measured ones on average in eight semiconductors, though in wide gaps it came out deep where a shallow state is also seen."}, "notes": ["Charges from +1 to −3 were calculated, in a supercell of 96 atoms whose images lie 10.1 Å apart. There, at one mean-value k-point, away from Γ, VASP relaxed 19 defect structures with PBEsol, and then, with r²SCAN+rVV10, the best at each charge that the defect held. A relaxation stops, often at its first step in the second functional, once it is predicted to gain under 4 meV more in the first or 8 meV in the second, and that gain is counted. One that runs out of steps may have up to 50 meV left. The size correction (after Kumagai and Oba) uses a static permittivity of 8.9 to 12.7 by axis.", "The study in r²SCAN has these doubts. A charge more negative than −1 would be unusual for this defect, and isn't counted. Its last electrons may be trapped on the host's atoms beside it. Whether a charge more negative than −1 is stable isn't known, since that turns on an energy that this method can't give. The hybrid ran only on its structures, so a level beside a charge of −3 isn't settled here either.", "Only its likeliest places were calculated, so a lower one may have been missed. Only the nearest neighbours are listed, so longer bonds may be left out.", "The remaining notes are on the crystal's structure and ground state.", "The gap in r²SCAN+rVV10 is typically 20 to 30% too narrow, by our tests."], "caution": "Some of these results are doubtful; see the notes after them.", "structure": {"cell": {"a": 4.497, "c": 4.67}, "sites": [["Sn", "1a", 0, 0, 0], ["B", "2b", "1/3", "2/3", 0.4104], ["O", "3c", 0.3924, 0, 0.3059], ["F", "2b", "1/3", "2/3", 0.7148]], "relaxed_in": "r²SCAN+rVV10", "starting_structure": "a calculated one from the Open Quantum Materials Database"}, "values": {"host_band_gap_eV": 5.8, "stable_charges": [1, -1], "further_charges_may_be_stable": true, "transition_levels": [{"charges": "+1/-1", "above_valence_band_eV": 3.42, "below_conduction_band_eV": 2.39}]}, "ground_state": {"method": "r²SCAN+rVV10", "program": "our DFT code", "energy_above_hull_meV_per_atom": 0, "magnetic_order": "none"}, "notes_on_the_results": {"notes": ["VASP then ran HSE06 on five of the defect's structures and on the perfect cell, with the atoms held. Those are the states that were stable in r²SCAN or might become so, and the hybrid hasn't tested any other charge. The valence-band top is the perfect cell's highest level, moved by r²SCAN's step from its k-point to the true top, and the gap of 5.8 eV is HSE06's by our DFT code. These values leave out spin–orbit coupling, which narrows the ground state's gap by 0.05 eV.", "As the Fermi level rises through the gap, the defect's charge seems to go from +1 to −1, then −3. (+1/−1) lies 3.42 eV above the valence-band top and 2.39 eV below the conduction-band bottom. It takes more than one electron at once (negative U), and there the charge 0 lies 0.75 eV higher. (−1/−3) isn't settled, and came out 5.20 eV above the valence-band top and 0.61 eV below the conduction-band bottom. It takes more than one electron at once (negative U), and there the charge −2 lies 0.26 eV higher.", "Counting from the valence-band top, the study from r²SCAN+rVV10's energies, in the same gap, has (+1/−1) at 3.32 eV; (−1/−3) at 5.13 eV. Not all of that study's levels are settled.", "At a charge of +1, it has 1 O at 0.99 Å. At a charge of −1, it has 2 Sn at 1.82 to 2.00 Å, 1 O at 2.10 Å and 2 F at 2.11 Å. At a charge of −3, it has 2 Sn at 1.93 to 2.01 Å, 1 F at 1.94 Å, 2 O at 2.27 to 2.34 Å and 1 B at 2.28 Å, and 3 Sn atoms have moved 0.7 to 0.8 Å towards it.", "HSE06 often makes so wide a gap too narrow, by a few tenths of an eV or, in the widest, by over 2 eV, so levels may lie further from one edge or both than is given, and one just inside the true gap may be missed."]}, "run_times": {"this_property": ["Our DFT code, r²SCAN single point (8 atoms, 5×5×5 k-mesh): 3 s on 4 vCPUs (Intel Xeon 6975P-C).", "Our DFT code, r²SCAN single point (8 atoms, 648 k-points): 11 s on 4 vCPUs (Intel Xeon).", "Our DFT code, r²SCAN single point with band energies, 3 runs (8 atoms): from 6 s (5×5×5 k-mesh, bands at 24 k-points) to 11 s (5×5×5 k-mesh, bands at 108 k-points) on 4 vCPUs (Intel Xeon), summing to 24 s.", "Our DFT code, HSE06 single point with band energies (8 atoms, 81 k-points, bands at 3 k-points): 16 s on 16 vCPUs (Intel Xeon).", "Our DFT code, r²SCAN DFPT Γ-point phonons, permittivity and Born charges with their ground state (8 atoms, 5×5×5 k-mesh, further k-points of its own for the field's response): 33 s on 4 vCPUs (Intel Xeon).", "pydefect, finite-size charge corrections, 25 runs: 2 to 3 s each on 4 vCPUs, summing to 63 s.", "Its runs, timed or not, include those on the perfect crystal, and the semilocal search for the defect's structures."]}}